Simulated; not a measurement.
{"formula": "Mg2HgCdS4", "space_group": "I-42m", "property": "elastic stiffness", "method": {"name": "r²SCAN, from the stresses under strains of about 1% with the atoms relaxed, at 0 K", "program": "dft", "known_error": "In our tests of r²SCAN on semiconductors and insulators without moments, the bulk modulus was typically 6% from the measured one (167 crystals), and the shear modulus 4%, mostly too high (57)."}, "notes": ["The constants are the independent ones, in Voigt's notation, with x along a and y in the plane of a and b.", "The first three moduli are a polycrystal's, as Hill's means of Reuss's and Voigt's bounds, and they give the sound speeds and the Debye temperature. The hydrostatic bulk modulus is a single crystal's, in the limit of zero pressure. The minimum conductivity is Cahill's estimate of what vibrations alone would carry in the same solid fully disordered, at high temperature, and isn't the crystal's.", "An elastically stable crystal can still have unstable vibrations.", "The values leave out spin–orbit coupling.", "The remaining notes are on the crystal's structure and ground state.", "The gap in r²SCAN is typically 20 to 30% too narrow, by our tests."], "structure": {"cell": {"a": 5.799, "c": 11.475}, "sites": [["Mg", "4d", 0, 0.5, 0.25], ["Hg", "2a", 0, 0, 0], ["Cd", "2b", 0, 0, 0.5], ["S", "8i", 0.2479, 0.2479, 0.3673]], "relaxed_in": "r²SCAN", "starting_structure": "a calculated one from the Alexandria database"}, "values": {"bulk_modulus_GPa": 59.4, "shear_modulus_GPa": 18.2, "young_modulus_GPa": 49.4, "poisson_ratio": 0.36, "elastically_stable": true, "elastic_constants_GPa": {"C11": 74.3, "C12": 53.2, "C13": 52.5, "C33": 69.9, "C44": 26.9, "C66": 27.3}, "density_g_per_cm3": 4.22, "hydrostatic_bulk_modulus_GPa": 59.3, "bulk_modulus_bounds_GPa": [59.3, 59.4], "shear_modulus_bounds_GPa": [16.1, 20.2], "universal_anisotropy_index": 1.3, "bulk_over_shear_modulus": 3.27, "young_moduli_along_x_y_z_GPa": [29.4, 29.4, 26.7], "linear_compressibilities_along_x_y_z_per_TPa": [5.12, 5.12, 6.62], "longitudinal_sound_speed_km_per_s": 4.45, "transverse_sound_speed_km_per_s": 2.08, "mean_sound_speed_km_per_s": 2.34, "debye_temperature_K": 241, "minimum_lattice_thermal_conductivity_W_per_m_K": 0.57}, "ground_state": {"method": "r²SCAN", "program": "dft", "energy_above_hull_meV_per_atom": 27, "magnetic_order": "none"}, "run_times": {"this_property": ["r²SCAN relaxation in a fixed cell for the elastic constants, 2 runs (8 atoms, 5×5×5 k-mesh, 5 steps): 14 to 15 s each on 16 vCPUs (AMD EPYC).", "r²SCAN relaxation in a fixed cell for the elastic constants, 3 runs (8 atoms, 5×5×5 k-mesh): from 9 s (1 step) to 33 s (5 steps) on 4 vCPUs (AMD EPYC), summing to 71 s.", "Together these used 12 vCPU-minutes."]}}